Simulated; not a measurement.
{"material": "amorphous Al₅₀Si₅₀ oxynitride with 6% N", "nominal_atomic_percent": {"Al": 18.53, "N": 3.78, "O": 59.17, "Si": 18.53}, "how_its_cells_were_made": "The learned potential PET-MAD-S 1.6 cooled 6 melts of about 99 atoms (starting temperature 3800 to 4100 K) at 84 to 90 K/ps, with its pressure corrected to DFT's, to 45% of their starting temperature, and then to 300 K in a few ps. VASP, in r²SCAN+rVV10 without spin, then relaxed each glass's atoms and volume at 0 K. Springs kept the hot anions from pairing. So fast a quench leaves more disorder than a real glass has, and the composition may really crystallise or unmix.", "cell": "Number 1 of 6. One cell's values scatter about the glass's.", "atoms_in_the_cell": {"Al": 18, "N": 4, "O": 57, "Si": 18}, "structure": {"method": "A learned potential's quench, last relaxed in r²SCAN+rVV10 by our DFT code.", "cubic_cell_side_angstrom": 10.679, "positions_angstrom": {"Al": [[0.73, 5.51, 10.15], [0.21, 10.2, 5.06], [3.81, 3.2, 5.99], [10.04, 8.38, 8.99], [5.6, 5.18, 7.03], [2.52, 7.27, 9.49], [3.45, 0.35, 7.93], [3.47, 8.51, 1.14], [8.71, 0.81, 8.14], [3.15, 0.48, 5.3], [8.83, 8.67, 6.64], [10.21, 1.08, 1.71], [8.72, 9.01, 1.59], [6.4, 5.27, 10.32], [8.51, 6.21, 3.58], [9.72, 3.46, 8.35], [10.41, 3.91, 2.01], [10.38, 4.85, 5.17]], "N": [[9.26, 9.78, 8.02], [2.42, 5.43, 9.41], [6.78, 6.8, 3.6], [0.88, 5.03, 1.26]], "O": [[7.26, 1.45, 7.35], [6.31, 0.12, 2.64], [9.61, 8.75, 5.03], [6.52, 8.68, 9.38], [4.7, 8.16, 2.3], [5.63, 3.35, 6.05], [1.48, 0.86, 4.87], [8.83, 2.17, 9.37], [7.16, 3.77, 0.01], [7.29, 1.15, 0.44], [7.39, 7.81, 6.22], [9.05, 6.09, 5.28], [2.74, 7.6, 5.22], [9.11, 10.53, 2.16], [8.11, 2.82, 5.34], [10.17, 4.48, 9.59], [0.07, 3.04, 5.08], [1.37, 5.25, 5.42], [2.65, 7.82, 7.87], [7.69, 6.37, 9.92], [0.62, 6.94, 3.81], [0.58, 2.32, 2.75], [5.01, 2.1, 1.27], [9.3, 2.66, 1.26], [9.28, 7.69, 2.67], [2.43, 9.86, 0.95], [7.33, 5.21, 7.33], [9.57, 0.65, 5.08], [0.97, 9.27, 6.34], [2.77, 3.01, 4.54], [5.24, 5.28, 8.93], [4.02, 0.19, 3.89], [3.36, 9.88, 6.48], [5.27, 6.45, 5.87], [7.11, 8.19, 1.25], [2.26, 0.32, 9.16], [3.47, 1.62, 6.66], [3.79, 4.44, 7.22], [3.97, 3.13, 9.64], [0.32, 0.58, 0.27], [5.75, 9.04, 4.7], [9.0, 8.57, 10.52], [9.91, 2.01, 7.27], [6.16, 0.96, 5.07], [9.56, 4.75, 3.35], [2.85, 5.78, 3.24], [2.51, 1.82, 0.68], [4.96, 10.52, 8.51], [3.5, 4.25, 1.31], [9.76, 4.61, 6.95], [9.39, 7.2, 7.66], [2.66, 6.95, 0.91], [5.2, 10.26, 0.41], [3.98, 8.35, 10.04], [5.77, 6.02, 1.09], [0.63, 9.55, 3.44], [0.66, 7.39, 9.7]], "Si": [[3.73, 2.84, 0.57], [5.91, 0.77, 1.22], [8.09, 2.52, 0.11], [3.69, 4.57, 8.89], [6.75, 2.13, 6.0], [2.01, 6.38, 4.47], [8.68, 5.92, 6.91], [6.23, 7.52, 5.11], [7.51, 7.87, 10.32], [1.35, 2.35, 4.21], [2.39, 8.53, 6.5], [2.46, 5.49, 1.66], [1.91, 0.42, 0.07], [10.44, 8.26, 3.7], [5.57, 10.51, 4.06], [9.51, 2.09, 5.68], [5.97, 7.2, 2.15], [5.13, 9.47, 9.67]]}}, "density": {"method": "The volume that VASP's r²SCAN+rVV10 gave after the learned potential's quench.", "known_error": "It was 4% from the measured density (root mean square) in 45 oxide glasses and dense films.", "g_per_cm3": 2.67}, "thermal_conductivity": {"method": "Calculated by the harmonic theory of Allen and Feldman, in r²SCAN+rVV10 without spin, by our plane-wave PAW DFT code. That relaxed the cell's atoms again at its volume, to 0.003 eV/Å, and found its force constants by perturbation theory, at 500 eV and Γ. They were interpolated to 4×4×4 wavevectors, with the long-ranged forces of the Born charges. A mode's diffusivity sums its couplings to the others by the heat flux, and we gave that sum's delta function a Gaussian's standard deviation of 1.6 meV, which is four spacings of the lower half of the modes. The modes have Bose–Einstein statistics, and the structure is frozen at every temperature. Anharmonicity, the long free paths of sound waves, any electrons' heat and a film's interfaces are left out.", "known_error": "It usually reads low, and it failed its check on films. For about 55 bulk oxide glasses at room temperature, it gave a median 0.8 of the measured value, and 0.65 to 1.1 for eight in ten. About a quarter of those were measured as diffusivities, which we multiplied by our own heat capacities. For 19 oxide and nitride films the median was 0.8 too, but that range was 0.5 to 1.6, and it predicted the changes between one laboratory's films no better than assuming none. In–Zn and In–Ga–Zn oxides read 0.45 to 0.75, and no oxide of Hf or Zr could be checked. Other temperatures are nearly unchecked, and the cold values can be much lower still, as Si₃N₄'s was at 100 K.", "at_300_k_w_per_m_k": 1.07, "along_x_y_and_z_at_300_k_w_per_m_k": [0.964, 1.22, 1.04], "by_temperature_w_per_m_k": {"100 K": 0.475, "150 K": 0.701, "200 K": 0.865, "250 K": 0.985, "300 K": 1.07, "400 K": 1.19, "500 K": 1.26, "600 K": 1.31}}, "dielectric_response": {"method": "Perturbation theory in r²SCAN+rVV10 by our DFT code, on a shifted 2×2×2 mesh, with the ions' part from the harmonic modes at Γ. One soft mode can dominate that part in a cell.", "known_error": "These weren't themselves checked against measurements. In 356 oxide cells both constants were a median 2% above those of a method in VASP, whose static constant erred by about 25% against measured oxides. That one was 1.6 to 1.8 times too high for five of nine films with much La or Zr, and only 0.4 to 0.6 of the four highest measured constants, those of Nb₂O₅, SrTa₂O₆, LaLuO₃ and a bismuth borate.", "electronic_dielectric_constant": 2.57, "static_dielectric_constant": 6.67, "mean_born_charges_e": {"Al": 2.71, "N": -2.0, "O": -1.72, "Si": 3.19}}, "run_times": ["r²SCAN+rVV10 relaxation, perturbation theory with a field and Allen–Feldman sums in our DFT code (97 atoms): 362 s on 16 vCPUs (AMD EPYC)."]}